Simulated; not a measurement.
{"property": "formation energy and charge levels of a defect in a 2D semiconductor or insulator", "host": "monolayer h-BN (honeycomb)", "formula": "BN", "defect": "Bi on a site of B", "symbol": "Bi_B", "series": ["Atoms on a site of B, in monolayer h-BN, with what is put in changing", "Monolayers with Bi on the site of a cation, with the host changing"], "method": "Plane-wave PAW DFT in our DFT code, on a free-standing monolayer that repeats only in its plane, with no symmetry and no vibrations. r²SCAN+rVV10 made 62 rough relaxations in a cell of 50 sites at one k-point, from different sites, remade bonds, random moves and net spins, and from the lowest neutral shapes among 120 relaxations in the learned potential PET-MAD and in another. r²SCAN+rVV10 relaxed the lowest few at each charge in the main cell of 162 sites at Γ, and HSE06, which has no dispersion here, relaxed the lowest few of those, and each charge's shape at the next. r²SCAN+rVV10 also tried HSE06's lowest. rev-vdW-DF2 relaxed only r²SCAN+rVV10's lowest, or failing that HSE06's. Each of these three functionals has its own lattice, which is held. Forces were brought under 0.025 eV/Å. The charges from −2 to +2 were tried. The screened hybrid is a single point on HSE06's structure. It is r²SCAN with a share of exact exchange that follows the sheet's calculated screening, from 18% at short range to 100% at long range. Spin–orbit coupling is only in the values that name it, which are single points with any moment along the normal. Each listed charge's lowest state in the main cell was tested by our DFT code's search for lower electronic states. A charged cell is corrected to a lone defect by our own form of the dielectric-slab correction (after Komsa and others, Phys. Rev. X 4, 031044), with r²SCAN+rVV10's static polarisabilities and the far atoms' potentials.", "lab_check_and_known_error": "This kind missed its lab check for levels, sites and ionisation energies, and passed it for the type of doping. The levels were measured by tunnelling in Mo and W dichalcogenides on substrates, while these sheets are free, and are themselves uncertain by 0.1 to 0.35 eV. With spin–orbit shifts added, HSE06's one-electron levels missed 21 measured depths by 0.30 eV on average (14% of the gap, against a mark of 10%), mostly by being shallower, and ordered 87% of clearly different pairs rightly. Its charge transition levels missed 12 by 0.29 eV (15%), the screened hybrid's by 0.27 (14%), and both ordered only 55% rightly. HSE06 had the measured type of doping in 24 of 26 cases, and the site, shape or spin in 10 of 14, some of them measured on thicker crystals, and two hosts' ionisation energies missed by 3% on average. Before doubtful measurements were set aside those were 25 of 29, 10 of 15 and, for three hosts, 6%. No formation energy was checked against a measurement. In r²SCAN+rVV10, and mostly in Mo and W dichalcogenides, a cell about twice as large moved formation energies and levels by 0.02 eV on average (under 1% of the mean energy or gap), though a shallow carrier's can move by 0.2. In that functional VASP repeated 49 formation energies to 0.02 eV on average (0.7% of their mean size), and 99 levels to under 0.01 eV (0.3% of the gap). In 59 cases from across this kind, a search with three times the starts found an HSE06 state that was over 0.1 eV lower (4% of a typical gap) at 10 of 195 charges, by up to 0.85 eV, though at none in a Mo or W dichalcogenide.", "definitions": "A defect counts as named while its guests stay near their sites and no other atom leaves its own by most of a bond. Other defects of the same atoms, such as swaps, weren't searched in full. Charge transition levels are thermodynamic, between the lowest shapes and spins found at each charge, and include the weakly screened energy of charging a sheet in vacuum. Of the band gaps, only the screened hybrid's and G₀W₀'s have that energy too, so a level just beyond another method's edge (a negative depth) can be inside a free sheet's gap. The screened hybrid's depths can be a few tenths of an eV too large, as its gap is mostly wider than G₀W₀'s and lacks spin–orbit coupling. A substrate or a dielectric would narrow the gap, and make donors and acceptors shallower. A carrier spreads over the cell if its mean weight on the outer half of the atoms is over 60% of that on all. A charge that is only such a carrier isn't counted, and a method that doesn't hold a charge has no value for its levels. A defect that is positive at mid-gap acts as a donor, and one that is negative as an acceptor, while a neutral one may still be a deep trap. There two charges are given where a level lies within 0.1 eV, and a neutral defect's spread carrier counts as given up. The screening length is 2π times the in-plane polarisability. One-electron levels are Kohn–Sham eigenvalues above that method's valence band, aligned by the far atoms with no charge correction. They're among the ten bands on either side of the last filled one, less those that spread over the cell. Without spin or spin–orbit coupling each holds two electrons. HSE06's solid reservoirs have r²SCAN+rVV10's cells, which are scaled to its own minimum unless they hold layers, chains or molecules. In a limit that is rich in one of the host's elements, the monolayer sets the other's, and no further compound is considered. A method in which the monolayer is unstable against its elements has no such limits. Heights count from the bent sheet, and nearest atoms are in Å from the defect's middle, with z along the normal. Moments are Hirshfeld's. A small v is a vacancy.", "notes": ["The bottom of this sheet's conduction band is a weakly bound state near the vacuum level, so depths from it are less sure.", "Bi_B(-1) bends or strains the whole cell, so its energy depends on the cell's size.", "At the charge +2, r²SCAN+rVV10 didn't hold a further hole at the defect.", "At the charge +1, HSE06 didn't hold a further hole at the defect.", "At the charge -2, HSE06 didn't hold a further electron at the defect."], "host_values": {"lattice_constants_Å": {"HSE06": [2.495], "r²SCAN+rVV10": [2.499], "rev-vdW-DF2": [2.509]}, "bonds_in_HSE06_Å": {"B–N": [1.44]}, "band_gap_eV": {"HSE06": 5.67, "screened hybrid": 7.72, "r²SCAN+rVV10": 5.21, "rev-vdW-DF2": 4.36, "r²SCAN+rVV10 with spin–orbit coupling": 5.21, "G₀W₀ from r²SCAN, on HSE06's structure": 7.34}, "valence_band_from_the_vacuum_eV": {"HSE06": -6.57, "screened hybrid": -7.85, "r²SCAN+rVV10": -6.04, "rev-vdW-DF2": -5.97, "r²SCAN+rVV10 with spin–orbit coupling": -6.04}, "static_screening_length_in_r²SCAN+rVV10_Å": 8.6, "formation_energy_eV_per_formula_unit": {"HSE06": -2.67, "r²SCAN+rVV10": -2.69, "rev-vdW-DF2": -2.55}}, "formation_energy_when_neutral_eV": {"caution": "Some of these results are doubtful; see the notes after them.", "from solid Bi (R-3m) and α-B": {"HSE06": 5.55, "r²SCAN+rVV10": 5.4, "rev-vdW-DF2": 5.27}, "on the two limits": "They are lower bounds, since a guest's own compounds with the host's elements may form first, which can raise them by several eV.", "B-rich, with Bi from solid Bi (R-3m)": {"HSE06": 5.55, "r²SCAN+rVV10": 5.4, "rev-vdW-DF2": 5.27}, "N-rich, with Bi from solid Bi (R-3m)": {"HSE06": 2.88, "r²SCAN+rVV10": 2.71, "rev-vdW-DF2": 2.72}, "notes_on_the_results": {"caution": ["The defect bends or strains the whole cell, so its energies depend on the cell's size, and a substrate would change them."]}}, "charge_with_the_Fermi_level_at_mid_gap": {"HSE06": "0", "screened hybrid": "0", "r²SCAN+rVV10": "0", "rev-vdW-DF2": "0"}, "charges_stable_within_the_gap": {"HSE06": [0, -1], "screened hybrid": [0, -1]}, "charge_transition_levels": [{"transition": "(0/-1)", "from_the_vacuum_eV": {"HSE06": -1.25, "screened hybrid": -1.33, "r²SCAN+rVV10": -1.35, "rev-vdW-DF2": -1.6, "r²SCAN+rVV10 with spin–orbit coupling": -1.48}, "above_the_valence_band_eV": {"HSE06": 5.31, "screened hybrid": 6.52, "r²SCAN+rVV10": 4.69, "rev-vdW-DF2": 4.37, "r²SCAN+rVV10 with spin–orbit coupling": 4.56}, "below_the_conduction_band_eV": {"HSE06": 0.35, "screened hybrid": 1.2, "r²SCAN+rVV10": 0.51, "rev-vdW-DF2": -0.01, "r²SCAN+rVV10 with spin–orbit coupling": 0.65}}], "agreement_of_the_methods": "HSE06, r²SCAN+rVV10 and rev-vdW-DF2 agree on the sign of the formation energy from the elements, and span 0.28 eV, or 5% of the largest. HSE06, screened hybrid, r²SCAN+rVV10 and rev-vdW-DF2 agree on its charge at mid-gap. From the vacuum, the 4 functionals' (0/-1) levels span 0.35 eV, or 6% of HSE06's gap.", "states": [{"charge": 0, "method": "HSE06", "net_spin_μB": 0, "structure": "One Bi lies 1.52 Å along the normal from a site of B, with 3 N at 2.09 Å. The sheet bends by 1.0 Å across the cell.", "Bader_charges_e": ["Bi +1.60"], "one_electron_levels_in_the_gap_eV": {"HSE06": ["4.99 (×2): empty, 50% on Bi, 30% on N, 20% on B"], "r²SCAN+rVV10 with spin–orbit coupling": ["3.90 (×2): empty", "4.58 (×2): empty"]}, "nearest_atoms": ["Bi 0.00 0.00 2.43", "N 1.45 -0.84 1.18", "N 0.00 1.68 1.18", "N -1.45 -0.84 1.18", "B 1.30 -2.20 0.79", "B 2.56 -0.02 0.79", "B -1.30 -2.20 0.79", "B -1.26 2.23 0.79", "B 1.26 2.23 0.79", "B -2.56 -0.02 0.80", "N 0.00 -2.90 0.78", "N 2.51 1.45 0.78", "N -2.51 1.45 0.78"]}, {"charge": -1, "method": "HSE06", "net_spin_μB": 1, "structure": "One Bi lies 1.74 Å along the normal and 0.07 Å sideways from a site of B, with 3 N at 2.15 (×2) and 2.34 Å. The sheet bends by 1.0 Å across the cell.", "largest_moments_μB": ["Bi 0.68", "N 0.10"], "Bader_charges_e": ["Bi +1.04"], "one_electron_levels_in_the_gap_eV": {"HSE06": ["0.10: up, filled, 85% on N, 14% on B", "0.14: up, filled, 87% on N, 12% on B", "0.69: up, filled, 83% on N, 12% on B, 5% on Bi", "0.74: up, filled, 83% on N, 16% on B", "1.20: up, filled, 81% on N, 17% on B", "4.24: up, filled, 60% on Bi, 26% on N, 13% on B", "5.65: up, empty, 43% on Bi, 32% on N, 25% on B", "0.10: down, filled, 85% on N, 14% on B", "0.17: down, filled, 86% on N, 12% on B", "0.75: down, filled, 83% on N, 16% on B", "0.81: down, filled, 80% on N, 12% on B, 8% on Bi", "1.29: down, filled, 81% on N, 17% on B"], "r²SCAN+rVV10 with spin–orbit coupling": ["0.12 (×2): filled", "0.18 (×2): filled", "0.72: filled", "0.78: filled", "0.85 (×2): filled", "1.29: filled", "1.38: filled", "3.80: filled", "4.76: empty", "4.99: empty"]}, "charge_correction_eV": 0.92, "nearest_atoms": ["Bi 0.00 -0.04 2.60", "N 0.00 1.59 0.91", "N -1.46 -0.79 1.22", "N 1.46 -0.79 1.22", "B 1.23 2.21 0.66", "B -1.23 2.21 0.66", "B 2.54 0.01 0.78", "B -2.54 0.01 0.78", "B 1.30 -2.14 0.83", "B -1.30 -2.14 0.83", "N 2.51 1.48 0.70", "N -2.51 1.48 0.70", "N 0.00 -2.85 0.79"]}], "run_times": ["r²SCAN+rVV10 single point in our DFT code (50 atoms): 9 s on 4 vCPUs (AMD EPYC).", "r²SCAN+rVV10 rough relaxations of the search, up to eight in turn, in our DFT code, 15 runs (50 atoms): 28 to 3,953 s each on 4 vCPUs (AMD EPYC, Intel Xeon).", "relaxations with a learned potential, and not DFT (50 atoms): 4 s on one shared H100.", "relaxations with the learned potential PET-MAD, and not DFT (50 atoms): 116 s on 16 vCPUs (AMD EPYC).", "r²SCAN+rVV10 single point in our DFT code, 4 runs (162 atoms): 28 to 181 s each on 16 vCPUs (AMD EPYC).", "r²SCAN+rVV10 relaxation in our DFT code, 6 runs (162 atoms): 58 to 1,462 s each on 16 vCPUs (AMD EPYC).", "HSE06 single point in our DFT code (162 atoms): 16 s on one H200.", "HSE06 relaxation in our DFT code, 5 runs (162 atoms): 16 to 50 s each on one H200.", "HSE06 relaxation in our DFT code (162 atoms): 26 s on one H100.", "HSE06 search for a lower electronic state in our DFT code, 2 runs (162 atoms): 32 to 33 s each on one H200.", "r²SCAN+rVV10 search for a lower electronic state in our DFT code, 2 runs (162 atoms): 154 to 250 s each on 16 vCPUs (AMD EPYC).", "screened hybrid single point in our DFT code (162 atoms): 33 s on one H200.", "screened hybrid single point with a search for a lower electronic state in our DFT code, 2 runs (162 atoms): 37 to 81 s each on one H200.", "rev-vdW-DF2 single point in our DFT code (162 atoms): 27 s on 16 vCPUs (AMD EPYC).", "rev-vdW-DF2 relaxation with a search for a lower electronic state in our DFT code, 2 runs (162 atoms): 193 to 297 s each on 16 vCPUs (AMD EPYC, Intel Xeon).", "r²SCAN+rVV10 spin–orbit single point in our DFT code (162 atoms): 14 s on one H200.", "r²SCAN+rVV10 spin–orbit single point with a search for a lower electronic state in our DFT code, 2 runs (162 atoms): 16 to 26 s each on one H200."]}